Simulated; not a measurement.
{"formula": "SrZnF4", "space_group": "I4_1/a", "property": "point defect", "of": {"defect": "Sr vacancy"}, "method": {"name": "r²SCAN supercell at one k-point, searched from several starting structures in PBEsol, corrected for its size, and set against HSE06's band edges", "program": "VASP 6.6.1, with our DFT code for the band edges and the permittivity, our DFT code for the search for higher spins, and pydefect 0.10.1 for the correction"}, "notes": ["Charges from +2 to −2 were calculated, in a supercell of 60 atoms whose images lie 10.4 Å apart. There, at one mean-value k-point, away from Γ, VASP relaxed 26 defect structures with PBEsol, and then, with r²SCAN, the best at each charge that the defect held. A relaxation stops, often at its first step in the second functional, once it is predicted to gain under 4 meV more in the first or 8 meV in the second, and that gain is counted. One that runs out of steps may have up to 50 meV left. The size correction (after Kumagai and Oba) uses a static permittivity of 8.0 to 11.6 by axis.", "The remaining notes are on the crystal's structure and ground state.", "The gap of a halide in r²SCAN is typically 25 to 35% too narrow, by our tests."], "caution": "Some of these results are doubtful; see the notes after them.", "values": {"host_band_gap_eV": 7.6, "stable_charges": null, "transition_levels": [{"charges": "0/-1", "above_valence_band_eV": 1.13, "below_conduction_band_eV": 6.48}, {"charges": "-1/-2", "above_valence_band_eV": 1.3, "below_conduction_band_eV": 6.3}], "formation_energy_with_fermi_level_at_valence_band_top_eV": {"0": 4.28, "-1": 5.41, "-2": 6.71}, "formation_energy_with_fermi_level_in_mid_gap_eV": null, "growth_for_these_energies": {"favours_the_defect": "most", "chemical_potentials_from_elements_at_0_K_eV": {"Sr": -10.54}, "in_equilibrium_with": ["the phases into which the crystal would decompose, in its place", "F₂ gas at 1000 K and 1 bar", "solid SrF₂ from the Materials Project"]}, "opposite_growth": {"chemical_potentials_from_elements_at_0_K_eV": {"Sr": -4.95}, "in_equilibrium_with": ["the phases into which the crystal would decompose, in its place", "elemental Zn", "solid SrF₂ from the Materials Project", "solid ZnF₂ from the Materials Project"], "adds_to_formation_energy_eV": 5.59}, "unpaired_electrons": {"0": 0, "-1": 1, "-2": 0}}, "structure": {"origin_choice": 2, "cell": {"a": 5.445, "c": 11.635}, "sites": [["Sr", "4a", 0, 0.25, 0.125], ["Zn", "4b", 0, 0.25, 0.625], ["F", "16f", 0.1638, -0.0036, 0.7103]], "relaxed_in": "r²SCAN", "starting_structure": "a measured one from the Crystallography Open Database"}, "ground_state": {"method": "r²SCAN", "program": "our DFT code", "energy_above_hull_meV_per_atom": 17, "magnetic_order": "none"}, "notes_on_the_results": {"notes": ["Aligned by the mean electrostatic potential, HSE06's valence-band top lies 1.23 eV below r²SCAN's, and its conduction-band bottom 0.48 eV above r²SCAN's, whose gap is 5.89 eV with the supercell's settings. Unless it is said below, a deep level stays put while those edges move, so its depth changes by that edge's shift.", "It isn't known whether the defect can turn positive.", "At a charge of −2, its 8 nearest F (at first 2.48 to 2.50 Å away) move about 0.25 Å outwards. At a charge of −1, with one unpaired electron and 89% of the atoms' spin on two F, its 8 nearest F (at first 2.48 to 2.50 Å away) move by up to 0.3 Å outwards and 0.1 Å inwards. At a charge of 0, one F atom nearby moves 2.0 Å, and then has 2 F at 1.73 Å.", "These energies put the crystal 17 meV per atom above its competing phases of other formulas, which is within the functional's error, so it is taken as level with them, which narrows the chemical potentials' range or fixes them.", "Where a closed shell's last filled and first empty orbitals lay close in energy and were at least partly localised, our DFT code relaxed it in r²SCAN both without spin and as a triplet. For the charge of +2, where they lay 0.03 eV apart, the triplet was then relaxed in VASP too, and there it lies 0.20 eV lower than the closed shell, and so takes its place. No state with opposed spins and no net moment was sought.", "At a charge of +2 at least one starting structure didn't settle, or rearranged the whole cell, and is left out. At a charge of 0 or above, the vacancy's holes can bond the anions around it in many ways. So further starting structures brought those anions together, or moved one towards the empty site. The most promising new structures, if any, were also relaxed in r²SCAN, and count where it finds them clearly lower. A still lower one isn't ruled out.", "This method gives each carrier all of its band edge's move from r²SCAN to HSE06, or none of it, though a carrier may really take a part. Carriers that several atoms near the defect share are given none, which may leave the calculated state too low at a charge of +2, 0 and −1. Carriers in a wide orbital are given all of it, which raises the calculated state by 2.5 eV at a charge of +2, and may be too much. So the energy at a charge of +2 turns on that, and isn't settled. That leaves the list of stable charges unsettled.", "These further numbers aren't settled. A state at a charge of +1 isn't counted, since a carrier is too loosely held for this method to be trusted on its energy. If it is counted, then by r²SCAN's own states, at +2, +1, 0, −1 and −2, (+1/0) lies 0.02 eV above the valence-band top. A carrier in a wide orbital is counted from its band edge there, and moves with it from r²SCAN to HSE06. The energy of so spread a hole depends on the cell. At its one k-point, the perfect crystal's highest filled level lies 0.11 eV below the valence-band top.", "These numbers aren't settled, and are only for information. The charges that came out stable are 0, −1 and −2. With the Fermi level at the valence-band top, the formation energy came out at 4.55 eV at a charge of +2.", "F₂ is taken as no richer than at 1000 K and 1 bar, and all else is at 0 K. With the Fermi level less than 4.25 eV below the conduction-band bottom its energy is below zero, so it would form until it had pushed the Fermi level back.", "The charge −1 is stable by only 0.09 eV, which is within this method's error, so it may not be stable at all. Only the nearest neighbours are listed, so longer bonds may be left out. HSE06 often makes so wide a gap too narrow, by a few tenths of an eV or, in the widest, by over 2 eV, so levels may lie further from one edge or both than is given, and one just inside the true gap may be missed. The edges' error also passes into the formation energies of charged states, and of those with a shallow or localised carrier.", "Another form of this crystal is 2 meV per atom lower, so this one may be unstable to a distortion that this supercell can't hold.", "At one or more charges, the potentials at the distant atoms, on which the correction for the supercell's size is aligned, disagree among themselves. So that correction is unusually uncertain there, and the values that it's likeliest to spoil aren't given."], "on_the_method": {"known_error": "This sort of defect wasn't checked systematically, but donors' levels deeper than 0.1 eV were 0.4 eV from measured ones on average, and anion vacancies' 0.6 eV; formation energies were 0.5 eV off for Schottky and Frenkel pairs, nearly all in halides, and a like calculation of neutral oxygen vacancies was 0.8 eV off."}}, "run_times": {"this_property": ["Our DFT code, r²SCAN single point (12 atoms, 75 k-points): 8 s on 4 vCPUs (AMD EPYC).", "Our DFT code, HSE06 single point with band energies (12 atoms, 32 k-points, bands at 1 k-point): 25 s on 16 vCPUs (AMD EPYC).", "Our DFT code, r²SCAN single point with band energies (12 atoms, 128 k-points, bands at 4 k-points): 9 s on 4 vCPUs (AMD EPYC).", "Our DFT code, r²SCAN DFPT Γ-point phonons, permittivity and Born charges with their ground state (12 atoms, 75 k-points, further k-points of its own for the field's response): 16 s on 16 vCPUs (AMD EPYC).", "pydefect, finite-size charge corrections, 25 runs: 2 to 4 s each on 4 vCPUs (AMD EPYC), summing to 74 s.", "Our DFT code, r²SCAN relaxation of a supercell's atoms, to compare its spins, 2 runs (59 atoms, 1 k-point): 86 s (3 steps) and 3.9 min (spin-polarised, 6 steps) on 4 vCPUs (Intel Xeon).", "Its runs, timed or not, include those on the perfect crystal, and any on an element, but not those behind its hull of competing phases."]}}